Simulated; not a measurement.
{"formula": "BeGeN2", "space_group": "Pna2_1", "property": "infrared spectrum", "method": {"name": "r²SCAN, from the harmonic vibrations at Γ and the Born charges", "program": "dft", "known_error": "In our tests of r²SCAN on 200 measured infrared and Raman lines of 41 crystals, half of the frequencies were within 1.6% and nine in ten within 7%, soft ones worst, but no intensity was compared with a measurement."}, "notes": ["By symmetry, the optical modes are 12A2, seen in Raman spectra alone; and 11A1 + 11B1 + 11B2, seen in both Raman and infrared spectra.", "The lines are at their harmonic, transverse frequencies. Stability away from Γ wasn't calculated. Only some are described one by one, mostly the strongest. Intensities are areas, averaged over directions and for a mole of the formula as it's written. A relative one has the largest as 100, and is null where symmetry forbids the line. Brackets give the direction of the field that is absorbed. Only the main shares of the kinetic energy are given. A line with no motion named may still stretch bonds.", "The remaining notes are on the crystal's structure and ground state.", "The gap in r²SCAN is typically 20 to 30% too narrow, by our tests."], "caution": "Some of these results are doubtful; see the notes after them.", "values": {"infrared_active_lines": 33, "strongest_line_cm-1": 677, "its_intensity_km_per_mol": 848, "total_intensity_km_per_mol": 3907, "highest_polar_longitudinal_frequency_cm-1": 933, "lines": [{"frequency_cm-1": 183, "symmetry": "A1 (∥ c)", "relative_intensity": 0, "raman_active": true, "kinetic_energy": "Ge 87%"}, {"frequency_cm-1": 444, "symmetry": "A1 (∥ c)", "relative_intensity": 19, "raman_active": true, "kinetic_energy": "N 48%, Be 26%, Ge 26%"}, {"frequency_cm-1": 641, "symmetry": "B1 (∥ a)", "relative_intensity": 25, "raman_active": true, "kinetic_energy": "Be 58%, N 38%", "motion": "stretches Be–N"}, {"frequency_cm-1": 677, "symmetry": "A1 (∥ c)", "relative_intensity": 100, "raman_active": true, "kinetic_energy": "Be 56%, N 43%", "motion": "stretches Be–N"}, {"frequency_cm-1": 680, "symmetry": "B1 (∥ a)", "relative_intensity": 20, "raman_active": true, "kinetic_energy": "N 74%, Be 17%", "motion": "stretches Ge–N and Be–N"}, {"frequency_cm-1": 713, "symmetry": "B2 (∥ b)", "relative_intensity": 88, "raman_active": true, "kinetic_energy": "N 51%, Be 47%", "motion": "stretches Be–N"}, {"frequency_cm-1": 744, "symmetry": "B1 (∥ a)", "relative_intensity": 61, "raman_active": true, "kinetic_energy": "N 71%, Be 23%", "motion": "stretches Ge–N"}, {"frequency_cm-1": 754, "symmetry": "B2 (∥ b)", "relative_intensity": 31, "raman_active": true, "kinetic_energy": "N 88%", "motion": "stretches Ge–N"}, {"frequency_cm-1": 758, "symmetry": "A1 (∥ c)", "relative_intensity": 27, "raman_active": true, "kinetic_energy": "N 93%", "motion": "stretches Ge–N"}, {"frequency_cm-1": 823, "symmetry": "A2", "relative_intensity": null, "raman_active": true, "kinetic_energy": "N 77%, Be 20%", "motion": "stretches Ge–N"}], "all_absorbing_lines_cm-1": [183, 202, 268, 275, 282, 301, 413, 429, 444, 484, 488, 577, 602, 612, 629, 631, 640, 641, 645, 661, 663, 666, 677, 680, 713, 728, 740, 744, 754, 758, 788, 810, 821], "their_relative_intensities": [0, 0, 0, 0, 1, 0, 1, 14, 19, 0, 17, 1, 1, 0, 18, 2, 0, 25, 5, 0, 2, 1, 100, 20, 88, 5, 8, 61, 31, 27, 1, 8, 4]}, "structure": {"cell": {"a": 5.144, "b": 5.906, "c": 4.837}, "sites": [["Be", "4a", 0.0803, 0.1251, 0], ["Ge", "4a", 0.09, 0.6245, -0.0002], ["N", "4a", 0.0739, 0.1171, 0.366], ["N", "4a", 0.0892, 0.6326, 0.3856]], "relaxed_in": "r²SCAN", "starting_structure": "a calculated one from the Materials Project"}, "ground_state": {"method": "r²SCAN", "program": "dft", "energy_above_hull_meV_per_atom": 0, "magnetic_order": "none"}, "notes_on_the_results": {"notes": ["The second strongest line, at 713 cm⁻¹, is 88% as strong as the strongest, so a small error could make them change places.", "The Born charges, as means over directions and each element's atoms, are 1.75 for Be, 3.13 for Ge and −2.44 for N."]}, "run_times": {"this_property": ["r²SCAN DFPT Γ-point phonons, permittivity and Born charges with their ground state (16 atoms, 72 k-points, 288-point k-mesh for the field's response in a reduced basis): 5.0 min on 16 vCPUs (AMD EPYC)."]}}